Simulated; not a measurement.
{"formula": "NaBa4Al2B8O18Br3", "space_group": "P4_2nm", "property": "effective masses", "method": {"name": "r²SCAN without spin–orbit coupling or phonons, as the bare bands' conductivity masses, averaged over each edge's carriers at 300 K", "program": "The DFT code and BoltzTraP2 26.3.1", "known_error": "In our tests against HSE06 with spin–orbit coupling, r²SCAN's mean masses were 8% off for the electrons of 12 semiconductors and 13% off for the holes of nine, which were mostly too light."}, "notes": ["A carrier's mass is the harmonic mean over directions.", "The distance to the next band is the least at one k-point, among the states within 0.1 eV of the edge.", "Values are capped at 50 mₑ. A heavier mass is only rough, and the interpolation's noise can make it far too light.", "The remaining notes are on the crystal's structure and ground state.", "The gap in r²SCAN is typically 20 to 30% too narrow, by our tests."], "structure": {"cell": {"a": 12.225, "c": 6.882}, "sites": [["Na", "2a", 0, 0, 0.0114], ["Ba", "8d", 0.0212, 0.2737, 0.3514], ["Al", "4c", 0.2057, 0.2057, 0.8443], ["B", "4c", 0.2724, 0.2724, 0.2161], ["B", "4c", 0.3192, 0.3192, 0.5483], ["B", "8d", 0.0308, 0.7699, 0.8137], ["O", "4c", 0.2037, 0.2037, 0.0999], ["O", "4c", 0.2513, 0.2513, 0.4234], ["O", "4c", 0.3006, 0.3006, 0.7507], ["O", "8d", 0.0599, 0.802, -0.0003], ["O", "8d", 0.0749, 0.2379, 0.7568], ["O", "8d", 0.11, 0.7494, 0.6767], ["Br", "2a", 0, 0, 0.4292], ["Br", "4b", 0, 0.5, 0.0845]], "relaxed_in": "r²SCAN", "starting_structure": "a measured one from the Crystallography Open Database"}, "values": {"electron_mass_mₑ": 0.57, "electron_density_of_states_mass_mₑ": 0.55, "effective_density_of_conduction_states_at_300_K_per_cm3": 1e+19, "conduction_bottom_at": "Γ", "distance_to_the_next_conduction_band_eV": 0.34, "hole_mass_mₑ": 0.96, "hole_masses_by_direction_mₑ": {"in the ab plane": "over 50", "along c": 0.32}, "hole_density_of_states_mass_mₑ": 5.3, "effective_density_of_valence_states_at_300_K_per_cm3": 3.1e+20, "valence_top_at": "Γ", "distance_to_the_next_valence_band_eV": 0.0}, "ground_state": {"method": "r²SCAN", "program": "dft", "energy_above_hull_meV_per_atom": 0, "magnetic_order": "none"}, "notes_on_the_results": {"notes": ["Holes, whose edge lies at Γ: 2300 mₑ in the ab plane and 0.32 along c, with a harmonic mean of 0.96. Their density-of-states mass, with all bands and valleys, is 5.35 mₑ. At the edge's own wavevector, the next band lies 0.01 eV lower. Among the states within 0.1 eV of the edge, that vertical distance falls to zero."]}, "run_times": {"this_property": ["r²SCAN single point with band energies, 5 runs (72 atoms, 8 k-points): from 30 s (bands at 12 k-points) to 7.3 min (bands at 320 k-points) on 16 vCPUs (AMD EPYC), summing to 18 min.", "BoltzTraP2, band interpolation and Boltzmann transport (72 atoms, 4 bands, 132 irreducible k-points): 2 s on 4 vCPUs (Intel Xeon).", "Together these used 4.9 vCPU-hours."]}}